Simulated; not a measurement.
{"formula": "Y4ZnSe3", "space_group": "Pm-3m", "property": "Bader charges", "method": {"name": "r²SCAN, with Bader's analysis of the density", "program": "our DFT code", "known_error": "In our tests on over 100 crystals, our DFT code's and VASP's mean charges of an element differed by 0.01 e in the median, and by about 0.3 e at most, in perchlorates, where our DFT code's match a calculation with all the electrons."}, "notes": ["Sites are numbered by element in the order of the structure's list, and are given only where an element's atoms differ by 0.05 e or more.", "A Bader charge is not an oxidation state: in a salt it's usually smaller, and in an alloy it also counts how the atoms share the space.", "Our own script averages the atoms' charges, and gives any maximum of the density on a bond between two like atoms of a non-metal or metalloid to those atoms.", "Electrons between the atoms, as in an electride, count as an atom's unless the density has a maximum there."], "caution": "The crystal's structure or ground state is in some doubt; see the notes after the results.", "values": {"mean_charges_e": {"Y": 1.66, "Zn": -1.8, "Se": -1.61}, "charges_of_unlike_sites_e": {"Y1": 1.79, "Y2": 1.62}, "mean_basin_volumes_Å3": {"Y": 16.6, "Zn": 32.4, "Se": 31.7}}, "structure": {"cell": {"a": 5.79}, "sites": [["Y", "1a", 0, 0, 0], ["Y", "3c", 0, 0.5, 0.5], ["Zn", "1b", 0.5, 0.5, 0.5], ["Se", "3d", 0.5, 0, 0]], "relaxed_in": "r²SCAN", "starting_structure": "a calculated one from the Open Quantum Materials Database"}, "ground_state": {"method": "r²SCAN", "program": "our DFT code", "energy_above_hull_meV_per_atom": 26, "magnetic_order": "none"}, "notes_on_the_results": {"notes": ["The remaining notes are on the crystal's structure and ground state.", "Another structure of this formula, one from Alexandria in space group I4/mmm, lies 13 meV per atom below the crystal."]}, "run_times": {"this_property": ["Our DFT code, r²SCAN single point with Bader charges (8 atoms, 500 k-points): 12 s on 4 vCPUs (AMD EPYC)."]}}